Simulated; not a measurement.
{"formula": "Ti3PdPt2Zn2Al", "space_group": "Amm2", "property": "magnetic moments under pressure", "method": {"name": "r²SCAN, from cells of slightly less and more volume with the shape and atoms relaxed, at 0 K", "program": "dft", "known_error": "In our tests of r²SCAN on three strongly magnetic metals, the net moment's fall with pressure was within 12% of the measured one in two of them, but three times too small in YFe₂, and in 29 crystals whose d ln m/d ln V was 1 or more, another meta-GGA found no magnetic order in half, and typically differed by a factor of two in the rest."}, "notes": ["The values leave out spin–orbit coupling.", "The remaining notes are on the crystal's structure and ground state.", "r²SCAN can give a metal moments that are too large, or that the real one lacks, and can choose the wrong order."], "caution": "The crystal's structure or ground state is in some doubt; see the notes after the results.", "structure": {"cell": {"a": 2.845, "b": 12.868, "c": 7.406}, "sites": [["Ti", "2a", 0, 0, 0], ["Ti", "4d", 0, 0.1908, 0.4517], ["Pd", "2a", 0, 0, 0.6308], ["Pt", "4e", 0.5, 0.1636, 0.1385], ["Zn", "4e", 0.5, 0.1475, 0.7814], ["Al", "2b", 0.5, 0, 0.3453]], "relaxed_in": "r²SCAN", "starting_structure": "a calculated one from the Open Quantum Materials Database"}, "values": {"log_moment_slope_with_log_volume": 1.37, "hydrostatic_bulk_modulus_GPa": 164}, "ground_state": {"method": "r²SCAN", "program": "dft", "energy_above_hull_meV_per_atom": 1, "magnetic_order": "ferrimagnetic", "kind_of_order_is_decided_in_this_method": false}, "notes_on_the_results": {"notes": ["With 2% less and more volume (steps of 0.02 in ln V), and the shape and atoms relaxed, in the same magnetic order, the pressure changes by +3.45 and −3.12 GPa, which is a bulk modulus of 164 GPa. Each 1% of volume changes a by 0.43%, b by 0.29% and c by 0.28%.", "The integral of the spin density's size, which is 0.22 μB per atom, changes by −2.57% when squeezed and by +2.89% when stretched, so d ln m/d ln V is 1.37. The net moment changes by −0.011 and +0.015 μB per formula unit.", "The remaining notes are on the crystal's structure and ground state.", "The magnetic order is undecided, since the lowest states are too close to rank with confidence."]}, "run_times": {"this_property": ["r²SCAN relaxation in a fixed cell, 8 runs (9 atoms, 660 k-points, spin-polarised): from 32 s (2 steps) to 57 s (4 steps) on 16 vCPUs (AMD EPYC), summing to 5.5 min."]}}